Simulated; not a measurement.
{"material": "PtSn₂ on Si(110)", "family": "metallic compounds on silicon and germanium", "design": {"semiconductor": "Si", "face": "(110)", "contact": "PtSn2"}, "name": "PtSn₂ on Si(110)", "semiconductor": "Si", "semiconductor_face": "(110)", "contact": "PtSn2", "contact_structure": "relaxed from COD 1539835", "contact_space_group": "Fm-3m", "spin": "none, so any magnetic order is left out", "terminating_element": null, "segregated_element": null, "method": "Periodic cells of alternating semiconductor and contact, each with two interfaces and its own orientation of the contact, which takes the strain. The learned potential PET-MAD chose each cell's endings and arrangement. Our DFT code then relaxed all but the semiconductor's middle in r²SCAN (PAW, 480 eV). A barrier joins r²SCAN's Fermi level to the bulk's HSE06 band edges through the electrostatic potential in that middle, with spin–orbit coupling in the valence edge. It and the interface energy are means of the cell's two interfaces. The interface energy is against the bulk semiconductor and the strained contact, whose strain energy is the learned potential's, at the chemical potentials given, which are in the middle of any range that is left free, and against the pure element for any added atoms. That with no reservoir has each cell at the potentials that favour it least, of those that the two crystals allow. A relaxation has settled once its forces are under 0.12 eV/Å and the next step promises under 0.03 eV, or once they are under 0.35 eV/Å and two steps have gained under 0.03 eV.", "check_against_measurements": {"summary": "This method failed its comparison with measurements on such contacts. Against published barriers of 12 compound contacts on Si and Ge, half of them sputtered nitrides and most with one reading, it was 0.30 eV off (root mean square). The difference between two contacts was 0.36 eV off, which is worse than the 0.26 eV of predicting none, and had the right sign in only 7 of 18 pairs that differ by 0.2 eV or more. Three of the nitrides, including the worst miss, had an amorphous layer at the interface, which the calculation lacks, but it fails without them too. SiGe and interface energies are unchecked. So these values are this method's, and aren't known to be a real contact's.", "properties": {}}, "notes": ["every interface is clean and at 0 K; the search lets the outer 3 to 4 Å of each crystal mix, which for a reactive metal can take up most or all of the contact, as that may be only 11 Å thick", "the search is short and can miss the lowest arrangement, and the barriers have no image lowering or band bending", "the k-mesh is shifted to leave out the zone's centre, so states at a band's very edge aren't sampled; a negative barrier means that the Fermi level lies in the band, and its size is rough", "VASP supplied the band edges' small steps from the k-mesh to the true extrema, and the spin–orbit shift"], "electron_barrier_eV": 0.61, "hole_barrier_eV": 0.51, "hse06_band_gap_eV": 1.12, "interface_energy_J_per_m2": 0.66, "interface_energy_with_no_reservoir_J_per_m2": 1.0, "values_are": "means over the cells", "cells_without_a_result": 0, "barrier_standard_error_eV": 0.08, "barrier_standard_error_is": "from the 0.14 eV by which such a contact's cells usually scatter", "chemical_potentials_against_the_elements_eV": {"Si": 0.0, "Pt": -0.78, "Sn": -0.39}, "cells": [{"contact_face": "(111)", "contact_strains_percent": [-3.1, -5.0], "area_angstrom2": 83.7, "formula": "Pt21Si102Sn33", "electron_barrier_eV": 0.59, "hole_barrier_eV": 0.53, "interface_energy_J_per_m2": 0.59, "k_mesh": [4, 4, 1], "largest_force_eV_per_angstrom": 0.083, "relaxation_settled": true, "thickest_mixed_layer_angstrom": 1.2, "contact_atoms": 54, "contact_atoms_over_3.6_angstrom_from_the_semiconductors": 31, "structure_from_the_learned_potential": {"lattice_angstrom": [[-7.693, 0.0, 0.0], [-3.846, -10.879, 0.0], [-3.316, -5.36, 38.743]], "species": ["Sn", "Sn", "Sn", "Sn", "Sn", "Sn", "Sn", "Sn", "Sn", "Pt", "Sn", "Pt", "Pt", "Pt", "Pt", "Si", "Si", "Si", "Si", "Si", "Si", "Si", "Si", "Si", "Si", "Si", "Si", "Si", "Si", "Si", "Si", "Si", "Si", "Si", "Si", "Si", "Si", "Si", "Si", "Si", "Si", "Si", "Si", "Si", "Si", "Si", "Si", "Si", "Si", "Si", "Si", "Si", "Si", "Si", "Si", "Si", "Si", "Si", "Si", "Si", "Si", "Si", "Si", "Si", "Si", "Si", "Si", "Si", "Si", "Si", "Si", "Si", "Si", "Si", "Si", "Si", "Si", "Si", "Si", "Si", "Si", "Si", "Si", "Si", "Si", "Si", "Si", "Si", "Si", "Si", "Si", "Si", "Si", "Si", "Si", "Si", "Si", "Si", "Si", "Si", "Si", "Si", "Si", "Si", "Si", "Si", "Si", "Si", "Si", "Si", "Si", "Si", "Pt", "Si", "Si", "Si", "Si", "Si", "Sn", "Sn", "Sn", "Pt", "Pt", "Pt", "Pt", "Pt", "Sn", "Sn", "Sn", "Sn", "Sn", "Sn", "Sn", "Sn", "Sn", "Sn", "Pt", "Pt", "Pt", "Pt", "Pt", "Sn", "Sn", "Sn", "Sn", "Sn", "Sn", "Sn", "Sn", "Sn", "Sn", "Pt", "Pt", "Pt", "Pt", "Pt"], "cartesian_positions_angstrom": [[-6.827, -6.168, -16.335], [-3.014, -4.041, -16.246], [-3.05, -8.546, -16.249], [-6.921, -1.761, -16.197], [-6.678, -10.521, -16.115], [-8.169, -8.238, -14.552], [-4.3, -6.353, -14.529], [-4.184, -1.777, -14.334], [-8.252, -4.188, -14.284], [-6.768, -2.09, -13.587], [-4.45, -10.505, -13.485], [-10.608, -8.291, -13.408], [-6.708, -6.222, -13.376], [-3.083, -4.174, -13.363], [-7.252, -10.35, -13.084], [-5.486, -4.172, -12.929], [-2.759, -6.265, -12.003], [-6.52, -8.356, -11.902], [-9.029, -8.939, -11.778], [-7.954, -1.507, -11.513], [-2.211, -2.858, -11.514], [-8.131, -6.533, -11.508], [-3.786, -1.124, -11.367], [-5.774, -2.445, -11.301], [-3.735, -5.539, -9.801], [-3.962, -10.838, -9.715], [-5.835, -9.352, -9.724], [-5.682, -4.14, -9.653], [-9.616, -9.636, -9.622], [-7.689, -5.366, -9.544], [-1.949, -4.054, -9.515], [-7.636, -10.836, -9.386], [-7.701, -1.337, -7.748], [-3.83, -6.783, -7.78], [-9.624, -8.164, -7.755], [-5.758, -2.733, -7.715], [-5.755, -8.114, -7.73], [-7.696, -6.795, -7.689], [-1.916, -2.705, -7.622], [-3.831, -1.383, -7.572], [-9.622, -9.5, -5.792], [-5.755, -9.503, -5.799], [-5.771, -4.082, -5.777], [-1.913, -4.096, -5.745], [-7.69, -5.449, -5.759], [-3.842, -5.447, -5.806], [-3.848, 0.032, -5.726], [0.008, -0.003, -5.79], [-7.693, -6.8, -3.846], [-3.846, -6.8, -3.846], [-3.846, -1.36, -3.846], [-7.693, -1.36, -3.846], [-5.77, -2.72, -3.846], [-1.923, -2.72, -3.846], [-5.77, -8.159, -3.846], [-9.616, -8.159, -3.846], [-5.77, -4.08, -1.923], [-1.923, -4.08, -1.923], [-5.77, -9.519, -1.923], [-9.616, -9.519, -1.923], [-3.846, 0.0, -1.923], [0.0, 0.0, -1.923], [-3.846, -5.44, -1.923], [-7.693, -5.44, -1.923], [-3.846, -1.36, 0.0], [-7.693, -1.36, 0.0], [-3.846, -6.8, 0.0], [-7.693, -6.8, 0.0], [-5.77, -8.159, 0.0], [-9.616, -8.159, 0.0], [-1.923, -2.72, 0.0], [-5.77, -2.72, 0.0], [-5.77, -9.519, 1.923], [-9.616, -9.519, 1.923], [-1.923, -4.08, 1.923], [-5.77, -4.08, 1.923], [-3.846, -5.44, 1.923], [-7.693, -5.44, 1.923], [0.0, 0.0, 1.923], [-3.846, 0.0, 1.923], [-3.846, -6.8, 3.846], [-7.693, -6.8, 3.846], [-7.693, -1.36, 3.846], [-3.846, -1.36, 3.846], [-1.923, -2.72, 3.846], [-5.77, -2.72, 3.846], [-9.616, -8.159, 3.846], [-5.77, -8.159, 3.846], [-1.938, -4.09, 5.758], [-5.758, -4.081, 5.796], [-9.616, -9.495, 5.793], [-5.777, -9.524, 5.783], [0.012, 0.009, 5.736], [-3.867, -0.02, 5.818], [-7.691, -5.419, 5.758], [-3.855, -5.44, 5.751], [-7.639, -1.462, 7.556], [-1.922, -2.709, 7.656], [-7.705, -6.77, 7.674], [-5.78, -8.1, 7.674], [-9.628, -8.095, 7.711], [-3.872, -6.725, 7.711], [-3.886, -1.394, 7.785], [-5.77, -2.833, 7.815], [-7.595, 0.011, 9.301], [-5.709, -9.588, 9.474], [-3.888, -5.265, 9.592], [-9.619, -9.447, 9.644], [-7.77, -5.563, 9.68], [-1.9, -3.929, 9.675], [-3.837, 0.035, 9.683], [-5.926, -4.069, 9.921], [-9.824, -6.158, 10.932], [-7.823, -0.645, 11.489], [-10.59, -8.305, 11.542], [-1.339, -2.67, 11.613], [-5.003, -9.351, 11.681], [-6.748, -3.198, 12.096], [-3.8, -0.73, 12.248], [-7.456, -6.991, 12.27], [-3.784, -4.977, 12.644], [-6.315, -1.034, 13.263], [-6.458, -9.361, 13.506], [-2.585, -2.778, 13.628], [-6.248, -5.006, 13.659], [-10.009, -7.19, 13.623], [-9.069, -9.593, 14.208], [-1.113, -0.635, 14.414], [-4.944, -7.329, 14.502], [-8.801, -4.904, 14.52], [-5.041, -2.834, 14.744], [-6.302, -5.079, 16.437], [-2.465, -2.817, 16.444], [-6.35, -0.631, 16.413], [-6.451, -9.414, 16.326], [-10.09, -7.25, 16.372], [-5.01, -7.263, 17.398], [-8.857, -5.03, 17.46], [-5.038, -2.855, 17.538], [-1.209, -0.648, 17.476], [-8.909, -9.386, 17.574], [-7.6, -2.841, 18.511], [-3.745, -0.665, 18.541], [-3.777, -9.381, 18.55], [-7.556, -7.218, 18.507], [-3.716, -5.084, 18.45], [-5.092, -7.229, 20.358], [-8.835, -5.063, 20.372], [-5.053, -2.878, 20.347], [-1.212, -0.704, 20.399], [-8.909, -9.309, 20.436], [-3.782, -9.367, 21.449], [-7.592, -7.172, 21.531], [-3.742, -5.068, 21.232], [-7.583, -2.876, 21.392], [-3.753, -0.7, 21.37]]}, "structure_relaxed_in_r2scan": {"lattice_angstrom": [[-7.693, 0.0, 0.0], [-3.846, -10.879, 0.0], [-3.352, -5.336, 38.756]], "species": ["Sn", "Sn", "Sn", "Sn", "Sn", "Sn", "Sn", "Sn", "Sn", "Pt", "Sn", "Pt", "Pt", "Pt", "Pt", "Si", "Si", "Si", "Si", "Si", "Si", "Si", "Si", "Si", "Si", "Si", "Si", "Si", "Si", "Si", "Si", "Si", "Si", "Si", "Si", "Si", "Si", "Si", "Si", "Si", "Si", "Si", "Si", "Si", "Si", "Si", "Si", "Si", "Si", "Si", "Si", "Si", "Si", "Si", "Si", "Si", "Si", "Si", "Si", "Si", "Si", "Si", "Si", "Si", "Si", "Si", "Si", "Si", "Si", "Si", "Si", "Si", "Si", "Si", "Si", "Si", "Si", "Si", "Si", "Si", "Si", "Si", "Si", "Si", "Si", "Si", "Si", "Si", "Si", "Si", "Si", "Si", "Si", "Si", "Si", "Si", "Si", "Si", "Si", "Si", "Si", "Si", "Si", "Si", "Si", "Si", "Si", "Si", "Si", "Si", "Si", "Si", "Pt", "Si", "Si", "Si", "Si", "Si", "Sn", "Sn", "Sn", "Pt", "Pt", "Pt", "Pt", "Pt", "Sn", "Sn", "Sn", "Sn", "Sn", "Sn", "Sn", "Sn", "Sn", "Sn", "Pt", "Pt", "Pt", "Pt", "Pt", "Sn", "Sn", "Sn", "Sn", "Sn", "Sn", "Sn", "Sn", "Sn", "Sn", "Pt", "Pt", "Pt", "Pt", "Pt"], "cartesian_positions_angstrom": [[-6.798, -6.184, -16.311], [-3.001, -4.071, -16.211], [-3.036, -8.565, -16.211], [-6.878, -1.801, -16.192], [-6.65, -10.521, -16.097], [-8.171, -8.246, -14.581], [-4.289, -6.362, -14.552], [-4.158, -1.785, -14.366], [-8.246, -4.168, -14.309], [-6.744, -2.082, -13.554], [-4.471, -10.499, -13.428], [-10.629, -8.312, -13.388], [-6.7, -6.217, -13.382], [-3.096, -4.192, -13.36], [-7.31, -10.342, -13.073], [-5.47, -4.188, -12.899], [-2.745, -6.269, -11.996], [-6.512, -8.354, -11.9], [-9.031, -8.956, -11.778], [-7.954, -1.546, -11.495], [-2.223, -2.862, -11.508], [-8.138, -6.533, -11.515], [-3.776, -1.129, -11.345], [-5.764, -2.425, -11.28], [-3.741, -5.576, -9.801], [-3.966, -10.822, -9.726], [-5.845, -9.334, -9.711], [-5.68, -4.159, -9.664], [-9.616, -9.619, -9.609], [-7.691, -5.376, -9.547], [-1.964, -4.072, -9.529], [-7.639, -10.831, -9.384], [-7.711, -1.338, -7.765], [-3.834, -6.787, -7.766], [-9.626, -8.16, -7.744], [-5.76, -2.731, -7.736], [-5.76, -8.115, -7.715], [-7.698, -6.792, -7.682], [-1.92, -2.714, -7.636], [-3.831, -1.384, -7.574], [-9.625, -9.504, -5.791], [-5.759, -9.51, -5.795], [-5.776, -4.077, -5.783], [-1.918, -4.091, -5.746], [-7.696, -5.445, -5.76], [-3.845, -5.442, -5.806], [-3.849, 0.028, -5.724], [0.006, -0.009, -5.797], [-7.693, -6.8, -3.846], [-3.846, -6.8, -3.846], [-3.846, -1.36, -3.846], [-7.693, -1.36, -3.846], [-5.77, -2.72, -3.846], [-1.923, -2.72, -3.846], [-5.77, -8.159, -3.846], [-9.616, -8.159, -3.846], [-5.77, -4.08, -1.923], [-1.923, -4.08, -1.923], [-5.77, -9.519, -1.923], [-9.616, -9.519, -1.923], [-3.846, 0.0, -1.923], [0.0, 0.0, -1.923], [-3.846, -5.44, -1.923], [-7.693, -5.44, -1.923], [-3.846, -1.36, 0.0], [-7.693, -1.36, 0.0], [-3.846, -6.8, 0.0], [-7.693, -6.8, 0.0], [-5.77, -8.159, 0.0], [-9.616, -8.159, 0.0], [-1.923, -2.72, 0.0], [-5.77, -2.72, 0.0], [-5.77, -9.519, 1.923], [-9.616, -9.519, 1.923], [-1.923, -4.08, 1.923], [-5.77, -4.08, 1.923], [-3.846, -5.44, 1.923], [-7.693, -5.44, 1.923], [0.0, 0.0, 1.923], [-3.846, 0.0, 1.923], [-3.846, -6.8, 3.846], [-7.693, -6.8, 3.846], [-7.693, -1.36, 3.846], [-3.846, -1.36, 3.846], [-1.923, -2.72, 3.846], [-5.77, -2.72, 3.846], [-9.616, -8.159, 3.846], [-5.77, -8.159, 3.846], [-1.935, -4.079, 5.76], [-5.754, -4.081, 5.794], [-9.615, -9.489, 5.794], [-5.776, -9.514, 5.795], [0.016, 0.018, 5.734], [-3.867, -0.012, 5.814], [-7.687, -5.413, 5.745], [-3.85, -5.438, 5.744], [-7.626, -1.444, 7.557], [-1.921, -2.676, 7.647], [-7.708, -6.752, 7.661], [-5.776, -8.085, 7.691], [-9.622, -8.092, 7.713], [-3.857, -6.718, 7.697], [-3.896, -1.379, 7.773], [-5.768, -2.838, 7.812], [-7.583, 0.016, 9.317], [-5.707, -9.582, 9.485], [-3.86, -5.261, 9.57], [-9.611, -9.425, 9.659], [-7.802, -5.504, 9.633], [-1.911, -3.892, 9.649], [-3.832, 0.039, 9.673], [-5.909, -4.079, 9.915], [-9.79, -6.217, 10.885], [-7.846, -0.642, 11.5], [-10.588, -8.325, 11.588], [-1.309, -2.686, 11.601], [-5.021, -9.34, 11.701], [-6.735, -3.237, 12.081], [-3.812, -0.751, 12.23], [-7.5, -7.017, 12.294], [-3.762, -5.022, 12.63], [-6.328, -1.075, 13.278], [-6.488, -9.345, 13.536], [-2.587, -2.806, 13.606], [-6.236, -5.038, 13.651], [-10.032, -7.177, 13.681], [-9.099, -9.595, 14.107], [-1.146, -0.64, 14.452], [-4.954, -7.35, 14.572], [-8.805, -4.918, 14.554], [-5.028, -2.857, 14.758], [-6.285, -5.088, 16.427], [-2.454, -2.829, 16.431], [-6.326, -0.615, 16.368], [-6.503, -9.403, 16.337], [-10.057, -7.261, 16.389], [-5.004, -7.266, 17.416], [-8.836, -5.023, 17.498], [-5.023, -2.879, 17.542], [-1.207, -0.638, 17.434], [-8.926, -9.398, 17.643], [-7.595, -2.81, 18.53], [-3.741, -0.686, 18.567], [-3.8, -9.392, 18.583], [-7.553, -7.225, 18.557], [-3.705, -5.101, 18.484], [-5.068, -7.234, 20.373], [-8.834, -5.044, 20.382], [-5.067, -2.874, 20.345], [-1.213, -0.696, 20.405], [-8.932, -9.32, 20.443], [-3.792, -9.379, 21.484], [-7.588, -7.183, 21.516], [-3.745, -5.056, 21.264], [-7.594, -2.853, 21.392], [-3.761, -0.698, 21.381]]}}, {"contact_face": "(110)", "contact_strains_percent": [2.8, 2.8], "area_angstrom2": 62.8, "formula": "Pt14Si76Sn19", "electron_barrier_eV": 0.68, "hole_barrier_eV": 0.44, "interface_energy_J_per_m2": 0.68, "k_mesh": [4, 4, 1], "largest_force_eV_per_angstrom": 0.049, "relaxation_settled": true, "thickest_mixed_layer_angstrom": 0.0, "contact_atoms": 33, "contact_atoms_over_3.6_angstrom_from_the_semiconductors": 17, "structure_from_the_learned_potential": {"lattice_angstrom": [[3.846, 5.44, 0.0], [-7.693, 5.44, 0.0], [2.454, -3.694, 36.002]], "species": ["Pt", "Pt", "Sn", "Sn", "Sn", "Sn", "Sn", "Pt", "Pt", "Sn", "Pt", "Si", "Si", "Si", "Si", "Si", "Si", "Si", "Si", "Si", "Si", "Si", "Si", "Si", "Si", "Si", "Si", "Si", "Si", "Si", "Si", "Si", "Si", "Si", "Si", "Si", "Si", "Si", "Si", "Si", "Si", "Si", "Si", "Si", "Si", "Si", "Si", "Si", "Si", "Si", "Si", "Si", "Si", "Si", "Si", "Si", "Si", "Si", "Si", "Si", "Si", "Si", "Si", "Si", "Si", "Si", "Si", "Si", "Si", "Si", "Si", "Si", "Si", "Si", "Si", "Si", "Si", "Si", "Si", "Si", "Si", "Si", "Si", "Si", "Si", "Si", "Si", "Pt", "Pt", "Pt", "Sn", "Sn", "Pt", "Pt", "Sn", "Sn", "Sn", "Pt", "Pt", "Sn", "Sn", "Sn", "Sn", "Pt", "Pt", "Sn", "Sn", "Sn", "Sn"], "cartesian_positions_angstrom": [[-4.543, 9.85, -15.641], [-0.698, 6.942, -15.576], [-3.614, 7.256, -15.461], [0.357, 4.32, -15.364], [-5.119, 4.166, -15.341], [-1.767, 1.624, -15.253], [-7.18, 5.527, -13.489], [-0.282, 2.58, -13.239], [-4.377, 5.789, -13.269], [-1.673, 6.306, -13.143], [2.01, 4.085, -13.056], [-5.501, 7.47, -11.971], [-0.076, 4.583, -11.843], [-3.872, 4.177, -11.609], [-1.889, 2.881, -11.581], [-1.905, 8.214, -11.405], [-3.916, 9.393, -11.411], [-5.766, 6.753, -9.706], [-1.904, 1.449, -9.671], [0.034, 5.493, -9.664], [3.811, 5.442, -9.605], [-3.825, 5.415, -9.587], [-1.916, 6.807, -9.538], [-5.769, 8.148, -7.77], [0.024, 4.096, -7.749], [-1.907, 2.74, -7.7], [-3.855, 9.525, -7.681], [-3.838, 4.079, -7.663], [-1.923, 8.173, -7.642], [-1.917, 6.792, -5.75], [-5.772, 6.809, -5.8], [-1.915, 1.368, -5.777], [-3.847, 5.448, -5.758], [-0.002, 0.003, -5.762], [0.012, 5.435, -5.789], [-3.846, 4.08, -3.846], [-3.846, 9.519, -3.846], [0.0, 4.08, -3.846], [-1.923, 8.159, -3.846], [1.923, 2.72, -3.846], [-1.923, 2.72, -3.846], [-1.923, 6.8, -1.923], [-5.77, 6.8, -1.923], [-1.923, 1.36, -1.923], [-3.846, 5.44, -1.923], [0.0, 0.0, -1.923], [0.0, 5.44, -1.923], [-3.846, 4.08, 0.0], [-3.846, 9.519, 0.0], [0.0, 4.08, 0.0], [-1.923, 8.159, 0.0], [1.923, 2.72, 0.0], [-1.923, 2.72, 0.0], [-1.923, 6.8, 1.923], [-5.77, 6.8, 1.923], [-1.923, 1.36, 1.923], [-3.846, 5.44, 1.923], [0.0, 0.0, 1.923], [0.0, 5.44, 1.923], [-3.846, 4.08, 3.846], [-3.846, 9.519, 3.846], [0.0, 4.08, 3.846], [-1.923, 8.159, 3.846], [1.923, 2.72, 3.846], [-1.923, 2.72, 3.846], [-1.939, 6.788, 5.749], [-5.754, 6.812, 5.788], [-1.937, 1.352, 5.774], [-3.856, 5.42, 5.792], [0.007, 0.013, 5.784], [-0.013, 5.431, 5.758], [-0.009, 4.002, 7.626], [-1.951, 8.156, 7.656], [-1.961, 2.686, 7.719], [-5.731, 8.176, 7.72], [-3.827, 9.575, 7.743], [-3.88, 4.074, 7.746], [-0.059, 5.342, 9.538], [-1.97, 6.666, 9.467], [1.874, 6.673, 9.612], [-7.603, 5.524, 9.684], [-3.934, 5.392, 9.739], [-5.738, 7.006, 9.776], [-0.209, 3.727, 11.238], [-1.754, 8.079, 11.277], [-2.235, 2.503, 11.571], [-3.486, 9.581, 11.585], [1.994, 3.062, 11.677], [-3.909, 4.189, 11.791], [0.462, 5.645, 12.409], [-4.091, 6.672, 12.738], [-1.816, 4.755, 13.566], [-6.158, 4.835, 13.72], [-2.005, 2.002, 14.011], [2.588, 4.707, 13.887], [0.68, 1.965, 13.824], [-0.911, 7.745, 13.868], [1.758, 3.263, 16.091], [-1.982, 6.094, 16.06], [0.814, 6.025, 16.218], [-3.03, 8.759, 16.03], [-4.859, 6.05, 15.912], [-1.064, 3.339, 16.227], [-2.043, 1.971, 18.411], [-5.886, 4.682, 18.299], [-3.077, 4.742, 18.245], [0.812, 1.846, 18.308], [2.816, 4.635, 18.279], [-1.037, 7.509, 18.349]]}, "structure_relaxed_in_r2scan": {"lattice_angstrom": [[3.846, 5.44, 0.0], [-7.693, 5.44, 0.0], [2.473, -3.77, 35.948]], "species": ["Pt", "Pt", "Sn", "Sn", "Sn", "Sn", "Sn", "Pt", "Pt", "Sn", "Pt", "Si", "Si", "Si", "Si", "Si", "Si", "Si", "Si", "Si", "Si", "Si", "Si", "Si", "Si", "Si", "Si", "Si", "Si", "Si", "Si", "Si", "Si", "Si", "Si", "Si", "Si", "Si", "Si", "Si", "Si", "Si", "Si", "Si", "Si", "Si", "Si", "Si", "Si", "Si", "Si", "Si", "Si", "Si", "Si", "Si", "Si", "Si", "Si", "Si", "Si", "Si", "Si", "Si", "Si", "Si", "Si", "Si", "Si", "Si", "Si", "Si", "Si", "Si", "Si", "Si", "Si", "Si", "Si", "Si", "Si", "Si", "Si", "Si", "Si", "Si", "Si", "Pt", "Pt", "Pt", "Sn", "Sn", "Pt", "Pt", "Sn", "Sn", "Sn", "Pt", "Pt", "Sn", "Sn", "Sn", "Sn", "Pt", "Pt", "Sn", "Sn", "Sn", "Sn"], "cartesian_positions_angstrom": [[-4.491, 9.85, -15.565], [-0.661, 6.984, -15.562], [-3.553, 7.274, -15.439], [0.384, 4.378, -15.311], [-5.21, 4.186, -15.327], [-1.759, 1.63, -15.34], [-7.175, 5.555, -13.394], [-0.39, 2.582, -13.313], [-4.377, 5.799, -13.293], [-1.693, 6.317, -13.144], [1.945, 4.018, -12.976], [-5.341, 7.447, -11.877], [-0.12, 4.569, -11.843], [-3.88, 4.187, -11.613], [-1.897, 2.876, -11.558], [-1.893, 8.236, -11.412], [-3.923, 9.381, -11.367], [-5.776, 6.726, -9.668], [-1.924, 1.42, -9.667], [0.003, 5.482, -9.652], [3.798, 5.433, -9.569], [-3.821, 5.396, -9.581], [-1.936, 6.815, -9.547], [-5.775, 8.14, -7.756], [0.015, 4.085, -7.741], [-1.911, 2.726, -7.7], [-3.865, 9.514, -7.662], [-3.836, 4.066, -7.66], [-1.927, 8.171, -7.645], [-1.917, 6.791, -5.752], [-5.776, 6.804, -5.794], [-1.917, 1.366, -5.774], [-3.849, 5.445, -5.76], [-0.008, -0.0, -5.756], [0.011, 5.431, -5.79], [-3.846, 4.08, -3.846], [-3.846, 9.519, -3.846], [0.0, 4.08, -3.846], [-1.923, 8.159, -3.846], [1.923, 2.72, -3.846], [-1.923, 2.72, -3.846], [-1.923, 6.8, -1.923], [-5.77, 6.8, -1.923], [-1.923, 1.36, -1.923], [-3.846, 5.44, -1.923], [0.0, 0.0, -1.923], [0.0, 5.44, -1.923], [-3.846, 4.08, 0.0], [-3.846, 9.519, 0.0], [0.0, 4.08, 0.0], [-1.923, 8.159, 0.0], [1.923, 2.72, 0.0], [-1.923, 2.72, 0.0], [-1.923, 6.8, 1.923], [-5.77, 6.8, 1.923], [-1.923, 1.36, 1.923], [-3.846, 5.44, 1.923], [0.0, 0.0, 1.923], [0.0, 5.44, 1.923], [-3.846, 4.08, 3.846], [-3.846, 9.519, 3.846], [0.0, 4.08, 3.846], [-1.923, 8.159, 3.846], [1.923, 2.72, 3.846], [-1.923, 2.72, 3.846], [-1.942, 6.79, 5.747], [-5.75, 6.807, 5.787], [-1.937, 1.357, 5.777], [-3.855, 5.416, 5.791], [0.005, 0.016, 5.789], [-0.013, 5.441, 5.732], [-0.01, 4.009, 7.575], [-1.956, 8.162, 7.646], [-1.957, 2.69, 7.726], [-5.734, 8.189, 7.706], [-3.831, 9.578, 7.748], [-3.882, 4.067, 7.741], [-0.038, 5.369, 9.432], [-1.977, 6.662, 9.445], [1.87, 6.72, 9.636], [-7.62, 5.548, 9.69], [-3.953, 5.408, 9.697], [-5.762, 7.016, 9.76], [-0.169, 3.916, 11.244], [-1.804, 8.085, 11.254], [-2.105, 2.59, 11.582], [-3.486, 9.631, 11.615], [2.011, 3.075, 11.668], [-3.927, 4.153, 11.745], [0.4, 5.569, 12.768], [-4.071, 6.64, 12.656], [-1.92, 4.751, 13.676], [-6.164, 4.859, 13.76], [-1.962, 2.05, 14.011], [2.649, 4.696, 13.927], [0.72, 1.994, 13.846], [-0.935, 7.776, 13.866], [1.796, 3.277, 16.123], [-2.027, 6.122, 16.112], [0.811, 6.055, 16.158], [-3.003, 8.754, 16.067], [-4.866, 6.027, 15.975], [-1.023, 3.375, 16.25], [-2.044, 1.982, 18.406], [-5.877, 4.658, 18.338], [-3.077, 4.713, 18.267], [0.846, 1.823, 18.306], [2.828, 4.674, 18.27], [-1.013, 7.475, 18.367]]}}, {"contact_face": "(110)", "contact_strains_percent": [-3.1, -3.1], "area_angstrom2": 83.7, "formula": "Pt20Si109Sn34", "electron_barrier_eV": 0.58, "hole_barrier_eV": 0.54, "interface_energy_J_per_m2": 0.72, "rough_electron_barriers_at_the_semiconductors_upper_and_lower_faces_from_the_field_in_its_middle_eV": [0.43, 0.72], "k_mesh": [4, 4, 1], "largest_force_eV_per_angstrom": 0.074, "relaxation_settled": true, "thickest_mixed_layer_angstrom": 0.3, "contact_atoms": 54, "contact_atoms_over_3.6_angstrom_from_the_semiconductors": 36, "structure_from_the_learned_potential": {"lattice_angstrom": [[7.693, 0.0, 0.0], [0.0, 10.879, 0.0], [-0.123, -3.867, 40.72]], "species": ["Sn", "Pt", "Sn", "Pt", "Pt", "Sn", "Sn", "Sn", "Sn", "Pt", "Sn", "Sn", "Pt", "Pt", "Sn", "Sn", "Si", "Si", "Si", "Si", "Si", "Si", "Si", "Si", "Si", "Si", "Si", "Si", "Si", "Si", "Si", "Si", "Si", "Si", "Si", "Si", "Si", "Si", "Si", "Si", "Si", "Si", "Si", "Si", "Si", "Si", "Si", "Si", "Si", "Si", "Si", "Si", "Si", "Si", "Si", "Si", "Si", "Si", "Si", "Si", "Si", "Si", "Si", "Si", "Si", "Si", "Si", "Si", "Si", "Si", "Si", "Si", "Si", "Si", "Si", "Si", "Si", "Si", "Si", "Si", "Si", "Si", "Si", "Si", "Si", "Si", "Si", "Si", "Si", "Si", "Si", "Si", "Si", "Si", "Si", "Si", "Si", "Si", "Si", "Si", "Si", "Si", "Si", "Si", "Si", "Si", "Si", "Si", "Si", "Si", "Si", "Si", "Si", "Si", "Si", "Si", "Si", "Si", "Si", "Si", "Si", "Pt", "Si", "Si", "Si", "Si", "Sn", "Pt", "Sn", "Sn", "Sn", "Pt", "Sn", "Pt", "Pt", "Sn", "Pt", "Sn", "Sn", "Pt", "Pt", "Sn", "Sn", "Sn", "Sn", "Sn", "Sn", "Sn", "Pt", "Pt", "Pt", "Sn", "Sn", "Sn", "Sn", "Sn", "Sn", "Pt", "Pt", "Pt", "Sn", "Sn", "Sn"], "cartesian_positions_angstrom": [[2.227, 2.147, -17.562], [7.278, 8.648, -17.64], [7.319, 0.472, -17.606], [2.055, 4.884, -17.629], [4.821, 1.492, -17.688], [4.67, 4.301, -17.459], [2.254, 7.603, -17.377], [7.257, 5.935, -17.305], [4.653, 9.635, -17.173], [0.848, 1.395, -15.391], [6.05, 2.528, -15.432], [0.463, 9.242, -15.195], [5.856, 5.204, -15.081], [3.129, 8.738, -15.04], [1.812, 3.955, -15.058], [5.547, 7.696, -14.226], [3.845, 5.153, -13.754], [0.131, 5.44, -13.728], [2.174, 6.968, -13.602], [3.653, 10.557, -13.516], [5.536, 1.118, -13.337], [1.986, 1.322, -13.305], [7.645, 0.112, -13.316], [7.686, 4.133, -11.688], [5.771, 8.202, -11.595], [3.869, 4.121, -11.608], [5.748, 2.705, -11.579], [1.978, 8.099, -11.523], [1.938, 2.793, -11.5], [0.055, 9.477, -11.5], [3.841, 9.52, -11.421], [5.781, 6.807, -9.684], [7.676, 5.411, -9.676], [3.862, 5.446, -9.655], [1.912, 6.761, -9.613], [5.8, 1.383, -9.616], [0.028, 10.89, -9.608], [1.93, 1.402, -9.592], [3.856, 0.051, -9.567], [5.778, 8.159, -7.728], [1.925, 8.149, -7.699], [3.863, 4.092, -7.712], [7.69, 4.093, -7.71], [5.781, 2.725, -7.685], [3.851, 9.52, -7.686], [0.01, 9.521, -7.691], [1.927, 2.748, -7.674], [5.774, 6.809, -5.784], [5.773, 1.359, -5.767], [1.928, 6.799, -5.769], [1.927, 1.364, -5.767], [0.003, 0.001, -5.767], [0.0, 5.446, -5.776], [3.848, -0.001, -5.763], [3.854, 5.443, -5.776], [0.0, 9.519, -3.846], [0.0, 4.08, -3.846], [3.846, 9.519, -3.846], [3.846, 4.08, -3.846], [1.923, 2.72, -3.846], [1.923, 8.159, -3.846], [5.77, 2.72, -3.846], [5.77, 8.159, -3.846], [1.923, 1.36, -1.923], [1.923, 6.8, -1.923], [5.77, 1.36, -1.923], [5.77, 6.8, -1.923], [3.846, 5.44, -1.923], [3.846, 0.0, -1.923], [0.0, 5.44, -1.923], [0.0, 0.0, -1.923], [3.846, 4.08, 0.0], [3.846, 9.519, 0.0], [0.0, 4.08, 0.0], [0.0, 9.519, 0.0], [5.77, 8.159, 0.0], [5.77, 2.72, 0.0], [1.923, 8.159, 0.0], [1.923, 2.72, 0.0], [5.77, 6.8, 1.923], [5.77, 1.36, 1.923], [1.923, 6.8, 1.923], [1.923, 1.36, 1.923], [0.0, 0.0, 1.923], [0.0, 5.44, 1.923], [3.846, 0.0, 1.923], [3.846, 5.44, 1.923], [0.0, 9.519, 3.846], [0.0, 4.08, 3.846], [3.846, 9.519, 3.846], [3.846, 4.08, 3.846], [1.923, 2.72, 3.846], [1.923, 8.159, 3.846], [5.77, 2.72, 3.846], [5.77, 8.159, 3.846], [1.915, 1.365, 5.776], [1.911, 6.783, 5.751], [5.778, 1.354, 5.751], [5.766, 6.787, 5.768], [3.835, 5.449, 5.753], [3.843, 0.005, 5.794], [-0.007, 5.424, 5.786], [0.003, -0.017, 5.788], [5.744, 2.792, 7.608], [0.004, 9.437, 7.686], [1.924, 2.733, 7.698], [1.942, 8.11, 7.679], [3.845, 9.484, 7.703], [3.821, 4.119, 7.688], [5.754, 8.115, 7.711], [0.011, 4.137, 7.784], [5.651, 1.315, 9.396], [7.636, 0.028, 9.503], [1.93, 1.291, 9.557], [3.855, 5.431, 9.652], [1.991, 6.881, 9.69], [5.747, 6.852, 9.71], [0.023, 5.544, 9.746], [3.68, 10.578, 9.798], [2.762, 8.548, 11.229], [5.773, 2.608, 11.356], [5.668, 10.71, 11.312], [5.123, 8.394, 11.419], [3.819, 3.93, 11.49], [1.867, 2.54, 11.524], [7.658, 4.049, 11.566], [0.509, 10.347, 12.13], [2.062, 8.781, 13.496], [4.722, 5.446, 13.592], [4.15, 10.773, 13.578], [7.472, 7.416, 13.716], [1.792, 1.294, 13.624], [6.816, 1.963, 13.778], [4.822, 8.088, 13.77], [7.287, 4.714, 13.868], [2.112, 3.953, 13.98], [5.796, 1.033, 16.102], [3.286, 7.481, 15.924], [0.772, 0.137, 15.963], [0.742, 8.334, 16.188], [3.356, 4.752, 16.238], [3.236, 1.951, 16.065], [5.847, 9.192, 16.054], [5.908, 3.834, 16.168], [0.707, 5.615, 16.255], [4.586, 0.209, 18.459], [7.176, 7.463, 18.493], [2.065, 3.82, 18.529], [4.595, 8.353, 18.425], [7.15, 4.703, 18.564], [1.988, 1.082, 18.419], [2.022, 9.233, 18.45], [4.568, 5.629, 18.542], [7.101, 1.957, 18.439], [0.725, 0.221, 20.819], [3.398, 7.442, 20.848], [5.871, 3.842, 20.927], [0.788, 8.351, 20.778], [3.315, 4.722, 20.929], [5.844, 1.132, 20.82], [5.873, 9.3, 20.757], [0.76, 5.6, 20.859], [3.234, 1.987, 20.822]]}, "structure_relaxed_in_r2scan": {"lattice_angstrom": [[7.693, 0.0, 0.0], [0.0, 10.879, 0.0], [-0.11, -3.907, 40.761]], "species": ["Sn", "Pt", "Sn", "Pt", "Pt", "Sn", "Sn", "Sn", "Sn", "Pt", "Sn", "Sn", "Pt", "Pt", "Sn", "Sn", "Si", "Si", "Si", "Si", "Si", "Si", "Si", "Si", "Si", "Si", "Si", "Si", "Si", "Si", "Si", "Si", "Si", "Si", "Si", "Si", "Si", "Si", "Si", "Si", "Si", "Si", "Si", "Si", "Si", "Si", "Si", "Si", "Si", "Si", "Si", "Si", "Si", "Si", "Si", "Si", "Si", "Si", "Si", "Si", "Si", "Si", "Si", "Si", "Si", "Si", "Si", "Si", "Si", "Si", "Si", "Si", "Si", "Si", "Si", "Si", "Si", "Si", "Si", "Si", "Si", "Si", "Si", "Si", "Si", "Si", "Si", "Si", "Si", "Si", "Si", "Si", "Si", "Si", "Si", "Si", "Si", "Si", "Si", "Si", "Si", "Si", "Si", "Si", "Si", "Si", "Si", "Si", "Si", "Si", "Si", "Si", "Si", "Si", "Si", "Si", "Si", "Si", "Si", "Si", "Si", "Pt", "Si", "Si", "Si", "Si", "Sn", "Pt", "Sn", "Sn", "Sn", "Pt", "Sn", "Pt", "Pt", "Sn", "Pt", "Sn", "Sn", "Pt", "Pt", "Sn", "Sn", "Sn", "Sn", "Sn", "Sn", "Sn", "Pt", "Pt", "Pt", "Sn", "Sn", "Sn", "Sn", "Sn", "Sn", "Pt", "Pt", "Pt", "Sn", "Sn", "Sn"], "cartesian_positions_angstrom": [[2.196, 2.199, -17.576], [7.312, 8.647, -17.632], [7.306, 0.471, -17.567], [2.064, 4.917, -17.646], [4.786, 1.518, -17.669], [4.694, 4.332, -17.472], [2.282, 7.612, -17.382], [7.259, 5.951, -17.28], [4.668, 9.635, -17.161], [0.88, 1.426, -15.388], [6.027, 2.508, -15.414], [0.46, 9.171, -15.141], [5.841, 5.188, -15.093], [3.143, 8.734, -15.071], [1.826, 3.959, -15.046], [5.521, 7.643, -14.199], [3.83, 5.148, -13.736], [0.145, 5.432, -13.727], [2.168, 6.955, -13.613], [3.634, 10.54, -13.52], [5.512, 1.097, -13.328], [1.981, 1.308, -13.291], [7.632, 0.104, -13.327], [7.682, 4.128, -11.686], [5.763, 8.188, -11.588], [3.866, 4.111, -11.601], [5.746, 2.699, -11.581], [1.974, 8.087, -11.529], [1.934, 2.788, -11.503], [0.054, 9.467, -11.5], [3.832, 9.514, -11.425], [5.781, 6.801, -9.676], [7.671, 5.399, -9.675], [3.866, 5.44, -9.654], [1.908, 6.749, -9.62], [5.796, 1.376, -9.621], [0.024, 10.88, -9.612], [1.92, 1.392, -9.598], [3.849, 0.048, -9.579], [5.776, 8.158, -7.73], [1.926, 8.144, -7.71], [3.862, 4.084, -7.716], [7.686, 4.085, -7.709], [5.78, 2.715, -7.688], [3.848, 9.52, -7.693], [0.008, 9.514, -7.694], [1.924, 2.74, -7.681], [5.772, 6.81, -5.785], [5.771, 1.354, -5.767], [1.928, 6.801, -5.774], [1.926, 1.361, -5.769], [0.004, -0.002, -5.771], [-0.0, 5.445, -5.78], [3.848, -0.006, -5.767], [3.854, 5.439, -5.782], [0.0, 9.519, -3.846], [0.0, 4.08, -3.846], [3.846, 9.519, -3.846], [3.846, 4.08, -3.846], [1.923, 2.72, -3.846], [1.923, 8.159, -3.846], [5.77, 2.72, -3.846], [5.77, 8.159, -3.846], [1.923, 1.36, -1.923], [1.923, 6.8, -1.923], [5.77, 1.36, -1.923], [5.77, 6.8, -1.923], [3.846, 5.44, -1.923], [3.846, 0.0, -1.923], [0.0, 5.44, -1.923], [0.0, 0.0, -1.923], [3.846, 4.08, 0.0], [3.846, 9.519, 0.0], [0.0, 4.08, 0.0], [0.0, 9.519, 0.0], [5.77, 8.159, 0.0], [5.77, 2.72, 0.0], [1.923, 8.159, 0.0], [1.923, 2.72, 0.0], [5.77, 6.8, 1.923], [5.77, 1.36, 1.923], [1.923, 6.8, 1.923], [1.923, 1.36, 1.923], [0.0, 0.0, 1.923], [0.0, 5.44, 1.923], [3.846, 0.0, 1.923], [3.846, 5.44, 1.923], [0.0, 9.519, 3.846], [0.0, 4.08, 3.846], [3.846, 9.519, 3.846], [3.846, 4.08, 3.846], [1.923, 2.72, 3.846], [1.923, 8.159, 3.846], [5.77, 2.72, 3.846], [5.77, 8.159, 3.846], [1.918, 1.364, 5.776], [1.912, 6.777, 5.739], [5.784, 1.346, 5.747], [5.77, 6.794, 5.772], [3.843, 5.449, 5.752], [3.846, -0.001, 5.8], [-0.008, 5.422, 5.784], [0.01, -0.025, 5.794], [5.754, 2.785, 7.599], [0.016, 9.43, 7.696], [1.927, 2.736, 7.694], [1.952, 8.091, 7.663], [3.844, 9.485, 7.716], [3.83, 4.114, 7.684], [5.756, 8.115, 7.719], [0.016, 4.136, 7.777], [5.7, 1.311, 9.389], [7.678, 0.013, 9.513], [1.945, 1.306, 9.561], [3.876, 5.416, 9.644], [2.004, 6.852, 9.663], [5.76, 6.852, 9.72], [0.028, 5.527, 9.743], [3.65, 10.552, 9.817], [2.761, 8.538, 11.159], [5.776, 2.593, 11.358], [5.655, 10.738, 11.278], [5.098, 8.398, 11.417], [3.819, 3.91, 11.478], [1.851, 2.556, 11.521], [7.649, 4.052, 11.581], [0.508, 10.345, 12.137], [2.064, 8.729, 13.403], [4.713, 5.479, 13.571], [4.156, 10.798, 13.561], [7.449, 7.476, 13.769], [1.786, 1.307, 13.628], [6.827, 2.024, 13.799], [4.793, 8.123, 13.775], [7.304, 4.755, 13.886], [2.122, 3.954, 13.985], [5.798, 1.054, 16.093], [3.299, 7.493, 15.949], [0.788, 0.153, 15.978], [0.746, 8.363, 16.243], [3.344, 4.775, 16.251], [3.22, 1.967, 16.066], [5.834, 9.219, 16.038], [5.904, 3.87, 16.181], [0.702, 5.642, 16.273], [4.586, 0.206, 18.447], [7.178, 7.465, 18.528], [2.067, 3.822, 18.544], [4.606, 8.356, 18.439], [7.155, 4.714, 18.612], [1.969, 1.086, 18.441], [2.021, 9.248, 18.504], [4.562, 5.641, 18.548], [7.096, 1.964, 18.429], [0.721, 0.225, 20.851], [3.398, 7.428, 20.874], [5.887, 3.823, 20.981], [0.768, 8.351, 20.821], [3.33, 4.724, 20.942], [5.839, 1.116, 20.79], [5.848, 9.296, 20.815], [0.762, 5.601, 20.904], [3.237, 1.985, 20.844]]}}], "notes_on_the_results": {"notes": ["the search could add or remove atoms at the chemical potentials given, as if from a reservoir, and the interface energy includes what that gained; had the two crystals been their only source, with pure elements left over, the same cells would give 1.00 J/m², or less if those elements reacted in turn"]}, "run_times": ["structure search with the learned potential PET-MAD, 3 runs (109 to 163 atoms): 696 to 851 s each on 16 vCPUs (AMD EPYC).", "r²SCAN relaxation in our DFT code, 3 runs (109 to 163 atoms): 91 to 198 s each on 16 vCPUs (AMD EPYC, Intel Xeon).", "r²SCAN single point in our DFT code (156 atoms): 1,080 s on 16 vCPUs (AMD EPYC).", "r²SCAN single point in our DFT code, 2 runs (109 to 163 atoms): 105 to 275 s each on 16 vCPUs (AMD EPYC)."]}